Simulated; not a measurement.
{"series": "Responses to fields and strains: AlN with 8 X on cation sites and 8 Hf on cation sites, in a cell of 48 formula units, as a film at 0% strain", "what_changes": "the element X", "about": "These values are gathered from the members' own records, and the series may have further members that aren't given here. A pair of members is compared in the methods that have both. The methods disagree on it if two put it in opposite orders, each by more than any stated margin, and it's otherwise too close to tell if one is within that margin. Signs are counted likewise. A percentage is null where the mean size is within the margin. Agreement between methods doesn't show that they're right.", "quantities": [{"quantity": "the wurtzite phase's static permittivity along c", "methods_and_checks": ["DFT, for one domain at 0 K, from structures that the learned potential PET-MAD proposed. Each functional has its own relaxations. Against measurements, the static permittivity of stress-free cells in r²SCAN+rVV10 had errors of −35 to +15% (9 values) in AlN and its alloys."], "members": [{"member": "Mg", "r²SCAN+rVV10": 11.94, "r²SCAN": 11.9, "PBEsol": 12.79, "LDA": 12.61}, {"member": "Ca", "r²SCAN+rVV10": 12.53, "r²SCAN": 12.86, "PBEsol": 13.26, "LDA": 12.88}, {"member": "Zn", "r²SCAN+rVV10": 12.91, "r²SCAN": 12.98, "PBEsol": 13.92, "LDA": 13.6}], "agreement": {"margin": 0.05, "all methods": {"on_each_member's_sign": {"agree": 3, "disagree": 0}, "on_each_pair's_order": {"agree": 3, "disagree": 0}}, "r²SCAN against r²SCAN+rVV10": {"on_each_member's_sign": {"agree": 3, "disagree": 0}, "on_each_pair's_order": {"agree": 3, "disagree": 0}, "mean_difference": 0.12, "mean_absolute_difference_as_percent_of_the_mean_size": 1.2, "mean_absolute_difference_in_changes_between_members_as_percent_of_their_mean_size": 38.1}, "PBEsol against r²SCAN+rVV10": {"on_each_member's_sign": {"agree": 3, "disagree": 0}, "on_each_pair's_order": {"agree": 3, "disagree": 0}, "mean_difference": 0.863, "mean_absolute_difference_as_percent_of_the_mean_size": 6.9, "mean_absolute_difference_in_changes_between_members_as_percent_of_their_mean_size": 28.9}, "LDA against r²SCAN+rVV10": {"on_each_member's_sign": {"agree": 3, "disagree": 0}, "on_each_pair's_order": {"agree": 3, "disagree": 0}, "mean_difference": 0.57, "mean_absolute_difference_as_percent_of_the_mean_size": 4.6, "mean_absolute_difference_in_changes_between_members_as_percent_of_their_mean_size": 35.1}}}, {"quantity": "the wurtzite phase's e33, in C/m²", "methods_and_checks": ["DFT, for one domain at 0 K, from structures that the learned potential PET-MAD proposed. Each functional has its own relaxations. Against measurements, the constants e of stress-free cells in r²SCAN+rVV10 had errors of −13 to +24% (14 values) in AlN and its alloys."], "members": [{"member": "Mg", "r²SCAN+rVV10": 2.37, "r²SCAN": 2.28, "PBEsol": 2.45, "LDA": 2.58}, {"member": "Ca", "r²SCAN+rVV10": 1.74, "r²SCAN": 1.61, "PBEsol": 1.85, "LDA": 2.0}, {"member": "Zn", "r²SCAN+rVV10": 2.11, "r²SCAN": 2.03, "PBEsol": 2.22, "LDA": 2.32}], "agreement": {"margin": 0.015, "all methods": {"on_each_member's_sign": {"agree": 3, "disagree": 0}, "on_each_pair's_order": {"agree": 3, "disagree": 0}}, "r²SCAN against r²SCAN+rVV10": {"on_each_member's_sign": {"agree": 3, "disagree": 0}, "on_each_pair's_order": {"agree": 3, "disagree": 0}, "mean_difference": -0.1, "mean_absolute_difference_as_percent_of_the_mean_size": 4.8, "mean_absolute_difference_in_changes_between_members_as_percent_of_their_mean_size": 7.9}, "PBEsol against r²SCAN+rVV10": {"on_each_member's_sign": {"agree": 3, "disagree": 0}, "on_each_pair's_order": {"agree": 3, "disagree": 0}, "mean_difference": 0.1, "mean_absolute_difference_as_percent_of_the_mean_size": 4.8, "mean_absolute_difference_in_changes_between_members_as_percent_of_their_mean_size": 4.8}, "LDA against r²SCAN+rVV10": {"on_each_member's_sign": {"agree": 3, "disagree": 0}, "on_each_pair's_order": {"agree": 3, "disagree": 0}, "mean_difference": 0.227, "mean_absolute_difference_as_percent_of_the_mean_size": 10.9, "mean_absolute_difference_in_changes_between_members_as_percent_of_their_mean_size": 7.9}}}, {"quantity": "the wurtzite phase's d33 with its plane clamped, in pm/V", "methods_and_checks": ["DFT, for one domain at 0 K, from structures that the learned potential PET-MAD proposed. Each functional has its own relaxations. Against measurements, the constants d of stress-free cells in r²SCAN+rVV10 had errors of −22 to +28% (9 values) in AlN and its alloys."], "members": [{"member": "Mg", "r²SCAN+rVV10": 10.22, "r²SCAN": 9.75, "PBEsol": 11.73, "LDA": 11.96}, {"member": "Ca", "r²SCAN+rVV10": 7.77, "r²SCAN": 7.18, "PBEsol": 9.04, "LDA": 9.42}, {"member": "Zn", "r²SCAN+rVV10": 7.95, "r²SCAN": 7.65, "PBEsol": 9.12, "LDA": 9.08}], "agreement": {"margin": 0.05, "all methods": {"on_each_member's_sign": {"agree": 3, "disagree": 0}, "on_each_pair's_order": {"agree": 2, "disagree": 1}}, "r²SCAN against r²SCAN+rVV10": {"on_each_member's_sign": {"agree": 3, "disagree": 0}, "on_each_pair's_order": {"agree": 3, "disagree": 0}, "mean_difference": -0.453, "mean_absolute_difference_as_percent_of_the_mean_size": 5.2, "mean_absolute_difference_in_changes_between_members_as_percent_of_their_mean_size": 11.8}, "PBEsol against r²SCAN+rVV10": {"on_each_member's_sign": {"agree": 3, "disagree": 0}, "on_each_pair's_order": {"agree": 3, "disagree": 0}, "mean_difference": 1.32, "mean_absolute_difference_as_percent_of_the_mean_size": 15.2, "mean_absolute_difference_in_changes_between_members_as_percent_of_their_mean_size": 13.9}, "LDA against r²SCAN+rVV10": {"on_each_member's_sign": {"agree": 3, "disagree": 0}, "on_each_pair's_order": {"agree": 2, "disagree": 1}, "mean_difference": 1.51, "mean_absolute_difference_as_percent_of_the_mean_size": 17.4, "mean_absolute_difference_in_changes_between_members_as_percent_of_their_mean_size": 24.9}}}, {"quantity": "the wurtzite phase's thickness coupling kt², in %", "methods_and_checks": ["DFT, for one domain at 0 K, from structures that the learned potential PET-MAD proposed. Each functional has its own relaxations. Against measurements, the coupling of stress-free cells in r²SCAN+rVV10 had errors of −4 to +94% (7 values) in AlN and its alloys."], "members": [{"member": "Mg", "r²SCAN+rVV10": 18.6, "r²SCAN": 17.4, "PBEsol": 20.3, "LDA": 21.7}, {"member": "Ca", "r²SCAN+rVV10": 10.9, "r²SCAN": 9.2, "PBEsol": 12.5, "LDA": 14.2}, {"member": "Zn", "r²SCAN+rVV10": 12.8, "r²SCAN": 11.9, "PBEsol": 14.1, "LDA": 14.9}], "agreement": {"margin": 0.15, "all methods": {"on_each_member's_sign": {"agree": 3, "disagree": 0}, "on_each_pair's_order": {"agree": 3, "disagree": 0}}, "r²SCAN against r²SCAN+rVV10": {"on_each_member's_sign": {"agree": 3, "disagree": 0}, "on_each_pair's_order": {"agree": 3, "disagree": 0}, "mean_difference": -1.27, "mean_absolute_difference_as_percent_of_the_mean_size": 9.0, "mean_absolute_difference_in_changes_between_members_as_percent_of_their_mean_size": 10.4}, "PBEsol against r²SCAN+rVV10": {"on_each_member's_sign": {"agree": 3, "disagree": 0}, "on_each_pair's_order": {"agree": 3, "disagree": 0}, "mean_difference": 1.53, "mean_absolute_difference_as_percent_of_the_mean_size": 10.9, "mean_absolute_difference_in_changes_between_members_as_percent_of_their_mean_size": 5.2}, "LDA against r²SCAN+rVV10": {"on_each_member's_sign": {"agree": 3, "disagree": 0}, "on_each_pair's_order": {"agree": 3, "disagree": 0}, "mean_difference": 2.83, "mean_absolute_difference_as_percent_of_the_mean_size": 20.1, "mean_absolute_difference_in_changes_between_members_as_percent_of_their_mean_size": 15.6}}}, {"quantity": "the wurtzite phase's C33, in GPa", "methods_and_checks": ["DFT, for one domain at 0 K, from structures that the learned potential PET-MAD proposed. Each functional has its own relaxations. Against measurements, the stiffness of stress-free cells in r²SCAN+rVV10 had errors of −16 to +14% (19 values) in AlN and its alloys."], "members": [{"member": "Mg", "r²SCAN+rVV10": 232.0, "r²SCAN": 234.0, "PBEsol": 209.0, "LDA": 216.0}, {"member": "Ca", "r²SCAN+rVV10": 224.0, "r²SCAN": 224.0, "PBEsol": 205.0, "LDA": 212.0}, {"member": "Zn", "r²SCAN+rVV10": 266.0, "r²SCAN": 265.0, "PBEsol": 243.0, "LDA": 256.0}], "agreement": {"margin": 1.5, "all methods": {"on_each_member's_sign": {"agree": 3, "disagree": 0}, "on_each_pair's_order": {"agree": 3, "disagree": 0}}, "r²SCAN against r²SCAN+rVV10": {"on_each_member's_sign": {"agree": 3, "disagree": 0}, "on_each_pair's_order": {"agree": 3, "disagree": 0}, "mean_difference": 0.333, "mean_absolute_difference_as_percent_of_the_mean_size": 0.4, "mean_absolute_difference_in_changes_between_members_as_percent_of_their_mean_size": 7.1}, "PBEsol against r²SCAN+rVV10": {"on_each_member's_sign": {"agree": 3, "disagree": 0}, "on_each_pair's_order": {"agree": 3, "disagree": 0}, "mean_difference": -21.7, "mean_absolute_difference_as_percent_of_the_mean_size": 9.0, "mean_absolute_difference_in_changes_between_members_as_percent_of_their_mean_size": 9.5}, "LDA against r²SCAN+rVV10": {"on_each_member's_sign": {"agree": 3, "disagree": 0}, "on_each_pair's_order": {"agree": 3, "disagree": 0}, "mean_difference": -12.7, "mean_absolute_difference_as_percent_of_the_mean_size": 5.3, "mean_absolute_difference_in_changes_between_members_as_percent_of_their_mean_size": 14.3}}}]}